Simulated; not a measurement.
{"formula": "FeTaO4", "space_group": "Cmmm", "property": "effective masses", "method": {"name": "r²SCAN+U without spin–orbit coupling or phonons, as the bare bands' conductivity masses, averaged over each edge's carriers at 300 K", "program": "The DFT code and BoltzTraP2 26.3.1"}, "notes": ["A carrier's mass is the harmonic mean over directions.", "The distance to the next band is the least at one k-point, among the states within 0.1 eV of the edge.", "The masses are averaged over magnetic domains.", "The moments are held in their order, which a real crystal may have lost at 300 K. Another order, even of nearly the same energy, can halve or double a heavy mass.", "These masses can depend strongly on the U, and with the same U two codes differed by a quarter in one of our tests. Real carriers in such a crystal may hop as small polarons, which are left out.", "The remaining notes are on the crystal's structure and ground state.", "In our tests on oxides, the gap in r²SCAN with a U missed measured ones by 0.5 eV on average, and was about as often too wide as too narrow.", "r²SCAN+U can choose the wrong magnetic order, or give one to a crystal that really has none."], "caution": "Some of these results are doubtful; see the notes after them.", "structure": {"cell": {"a": 6.538, "b": 6.711, "c": 3.057}, "sites": [["Fe", "2a", 0, 0, 0], ["Ta", "2c", 0.5, 0, 0.5], ["O", "4h", 0.1996, 0, 0.5], ["O", "4i", 0, 0.3081, 0]], "relaxed_in": "r²SCAN+U (U = 2.5 eV on Fe)", "starting_structure": "a calculated one from the Alexandria database"}, "values": {"electron_mass_mₑ": 3.5, "electron_masses_by_direction_mₑ": {"along c": 1.4, "along b": 9.1, "along a": 16}, "electron_density_of_states_mass_mₑ": 7.6, "effective_density_of_conduction_states_at_300_K_per_cm3": 5.2e+20, "distance_to_the_next_conduction_band_of_its_spin_eV": 0.17, "hole_mass_mₑ": 3.0, "hole_masses_by_direction_mₑ": {"along c": 1.9, "along a": 2.3, "along b": 23}, "hole_density_of_states_mass_mₑ": 5.2, "effective_density_of_valence_states_at_300_K_per_cm3": 3e+20, "distance_to_the_next_valence_band_of_its_spin_eV": 0.03}, "ground_state": {"method": "r²SCAN+U", "program": "dft", "energy_above_hull_meV_per_atom": 33, "magnetic_order": "antiferromagnetic"}, "notes_on_the_results": {"notes": ["The magnetic cell is twice as large as the crystal's primitive cell. That folds the bands, so the next band can be the same one, brought from another wavevector.", "The remaining notes are on the crystal's structure and ground state.", "The crystal lies 33 meV per atom above another structure of this formula, one from the Materials Project in space group P2/c."], "on_the_method": {"known_error": "We have no test on magnets or on bands as narrow as its electrons', whose masses depend strongly on the functional and the U, and whose real carriers often hop as small polarons."}}, "run_times": {"this_property": ["r²SCAN+U single point with band energies, 5 runs (12 atoms, 288 k-points, spin-polarised): from 13 s (bands at 255 k-points) to 23 s (bands at 320 k-points) on 16 vCPUs, summing to 93 s.", "BoltzTraP2, band interpolation and Boltzmann transport (12 atoms, 14 bands, 624 irreducible k-points): 15 s on 4 vCPUs (AMD EPYC).", "Together these used 26 vCPU-minutes."]}}